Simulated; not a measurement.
{"formula": "Ca4InO5", "space_group": "I4/m", "property": "surface energy and work function", "of": {"face": "(1 0 0)", "terminations": ["CaO, with CaO at 0.70 Å and InO at 1.49 Å beneath it as cut", "CaO, with CaO at 0.70 Å and InO at 1.49 Å beneath it as cut"]}, "method": {"name": "r²SCAN on a slab", "program": "dft", "known_error": "In our r²SCAN tests, work functions were 0.2 eV too low on average and up to 0.7 (37 faces of 16 crystals), and five elements' mean surface energies within 21% of measurement; compounds' are untested."}, "notes": ["The surface stress is rough: in our test on one face of a metal, it went from 0.8 to 1.9 N/m with the mesh and the thickness.", "The cut breaks 16.4 Ca–O (2.39 to 2.44 Å) and 5.5 In–O (2.50 Å) bonds per nm², for the two new faces together.", "The slab's two sides end in the same planes, but their atoms may lie differently, so its energy and stress are their means, and any pair of numbers has one for each.", "The slab is bare and stoichiometric. A learned potential (PET-OMat) chose its cut and starting positions, from which r²SCAN relaxed it. A reconstruction may have been missed, and no other thickness was tried."], "values": {"mean_surface_energy_J_per_m2": 0.54, "work_function_eV": [3.62, 2.53], "mean_tensile_surface_stress_averaged_over_directions_N_per_m": 2.1, "outer_atoms_move_out_from_slab_middle_A": [{"Ca": -0.14, "O": -0.18}, {"O": -0.1, "Ca": -0.1}]}, "structure": {"cell": {"a": 7.665, "c": 4.774}, "sites": [["Ca", "8h", 0.1988, 0.3969, 0], ["In", "2a", 0, 0, 0], ["O", "2b", 0, 0, 0.5], ["O", "8h", 0.1049, 0.6908, 0]], "relaxed_in": "r²SCAN", "starting_structure": "a calculated one from the Alexandria database", "slab": {"atoms": 30, "thickness_A": 11.5, "surface_cell": {"a": 4.77, "b": 7.67, "gamma": 90.0}}}, "ground_state": {"method": "r²SCAN", "program": "dft", "energy_above_hull_meV_per_atom": 124, "magnetic_order": "none"}, "notes_on_the_results": {"notes": ["Another cut of this face gives 0.62 J/m²."]}, "run_times": {"this_property": ["The learned potential PET-OMat, first guess at the structure, which DFT may not use (10 atoms): 8 s on 4 vCPUs (AMD EPYC).", "The learned potential PET-OMat, screening and relaxations of candidate slabs, 4 runs (at most 112 atoms): from 70 s (1 face) to 4.4 min (14 faces) on 16 vCPUs, summing to 9.1 min.", "r²SCAN relaxation in a fixed cell, 4 runs (cell with vacuum): from 64 s (30 atoms, 40 k-points, 7 steps) to 4.2 min (60 atoms, 32 k-points, 11 steps) on 16 vCPUs (AMD EPYC), summing to 8.8 min.", "r²SCAN single point, 8 runs: from 34 s (10 atoms, 1,620 k-points) to 3.0 min (60 atoms, 60 k-points, cell with vacuum) on 16 vCPUs (AMD EPYC), summing to 11 min.", "Together these used 7.7 vCPU-hours.", "These runs were for 4 cuts of its faces together."]}}